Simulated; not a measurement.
{"formula": "NaSr3NbO6", "space_group": "R-3c", "property": "surface energy and band edges", "of": {"face": "(1 1 -2 0)", "termination": "2 Sr, with 2 O at 0.09 Å beneath it as cut"}, "method": {"name": "r²SCAN on a slab, with HSE06 for the band edges that are marked so", "program": "dft", "known_error": "In our tests on ten faces, ionisation energies were on average 0.4 eV off in HSE06 and 0.8 in r²SCAN, and up to 1.1 and 1.7 too low (MgO), and seven faces' affinities 0.3 and 0.4 eV off on average, and up to 0.9 and 1.2; the surface energy is untested."}, "notes": ["The cut breaks 24.5 Sr–O (2.53 to 2.89 Å) bonds per nm², for the two new faces together.", "The slab is bare and stoichiometric. A learned potential (PET-OMat) chose its cut and starting positions, from which r²SCAN relaxed it, with its middle held. A reconstruction may have been missed.", "The remaining notes are on the crystal's structure and ground state.", "In a wide-gap oxide of Ti, V, Nb, Ta, Mo or W, the gap in r²SCAN is typically 0 to 15% below the measured edge of absorption, by our tests."], "values": {"surface_energy_J_per_m2": 0.98, "ionisation_energy_eV": 3.86, "electron_affinity_eV": -0.04, "ionisation_energy_hse06_eV": 4.53, "electron_affinity_hse06_eV": -0.42, "tensile_surface_stress_averaged_over_directions_N_per_m": 0.5, "outer_atoms_move_out_from_slab_middle_A": {"Sr": -0.22}}, "structure": {"cell": {"a": 9.781, "c": 11.579}, "sites": [["Na", "6a", 0, 0, 0.25], ["Sr", "18e", 0.3522, 0, 0.25], ["Nb", "6b", 0, 0, 0], ["O", "36f", 0.0256, 0.1792, 0.4004]], "relaxed_in": "r²SCAN", "starting_structure": "a calculated one from the Materials Project", "slab": {"atoms": 110, "thickness_A": 24.5, "surface_cell": {"a": 6.84, "b": 9.56, "gamma": 91.8}}}, "ground_state": {"method": "r²SCAN", "program": "dft", "energy_above_hull_meV_per_atom": 0, "magnetic_order": "none"}, "notes_on_the_results": {"notes": ["The slab's lowest empty level lies 0.7 eV below the crystal's conduction band. It isn't counted as a state of the face, since it is bound by under 0.7 eV, if at all, and so probably spreads into the vacuum."]}, "run_times": {"this_property": ["The learned potential PET-OMat, first guess at the structure, which DFT may not use (22 atoms): 11 s on 4 vCPUs (AMD EPYC).", "The learned potential PET-OMat, screening and relaxations of candidate slabs, 3 runs (at most 128 atoms): from 84 s (1 face) to 6.7 min (12 faces) on 16 vCPUs, summing to 10 min.", "r²SCAN relaxation in a fixed cell (66 atoms, 6 k-points, cell with vacuum, 5 steps): 2.2 min on 4 vCPUs (Intel Xeon Platinum 8175M).", "r²SCAN relaxation in a fixed cell, 5 runs (cell with vacuum): from 59 s (88 atoms, 4 k-points, 14 steps) to 2.2 min (132 atoms, 4 k-points, 7 steps) on 16 vCPUs, summing to 7.7 min.", "r²SCAN single point, 4 runs: from 12 s (22 atoms, 36 k-points) to 5.2 min (66 atoms, 9 k-points, cell with vacuum) on 4 vCPUs, summing to 6.2 min.", "r²SCAN single point, 11 runs: from 11 s (44 atoms, 36 k-points) to 8.6 min (66 atoms, 64 k-points, cell with vacuum) on 16 vCPUs, summing to 19 min.", "r²SCAN single point with band energies, 3 runs (9 k-points, cell with vacuum): from 2.2 min (110 atoms, bands at 17 k-points) to 5.6 min (132 atoms, bands at 12 k-points) on 16 vCPUs (Intel Xeon), summing to 11 min.", "r²SCAN single point with band energies (22 atoms, 3×3×3 k-mesh, bands at 1 k-point): 15 s on 4 vCPUs (Intel Xeon).", "HSE06 single point with band energies (22 atoms, 3×3×3 k-mesh, bands at 2 k-points): 61 s on 16 vCPUs (Intel Xeon).", "HSE06 single point, 2 runs (66 atoms, 4 k-points, cell with vacuum): 65 s to 2.1 min each on 16 vCPUs.", "Together these used 15 vCPU-hours.", "These runs were for 4 cuts of its faces together."]}}